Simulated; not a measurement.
{"formula": "VPt7", "space_group": "I4/mmm", "property": "electric field gradients and quadrupole couplings", "method": {"name": "r²SCAN", "program": "dft", "known_error": "These runs use the DFT code's usual PAW data, as the ground state did."}, "notes": ["The gradients are for atoms at rest. Vzz is the tensor's principal value of largest size. A coupling is the size of eQVzz/h, for the isotope's tabulated quadrupole moment Q (Stone, IAEA, INDC(NDS)-0833, 2021). A site's number counts its element's sites in the structure's order.", "Spin–orbit coupling is left out, which can move the gradients at and beside Pt. In our tests it moved some heavy elements' by next to nothing, and Bi's in Bi₂Se₃ by over half.", "The gradients are those of the magnetic state, whose order, uneven filling of the orbitals or slight distortion can give a site a gradient or an asymmetry that the structure's symmetry forbids. Where it makes a site's atoms differ, the largest is given. An NQR line leaves out the hyperfine field of that order, which would split it.", "The remaining notes are on the crystal's structure and ground state.", "r²SCAN can give a metal moments that are too large, or that the real one lacks, and can choose the wrong order."], "caution": "Some of these results are doubtful; see the notes after them.", "structure": {"cell": {"a": 3.908, "c": 15.733}, "sites": [["V", "2a", 0, 0, 0], ["Pt", "2b", 0, 0, 0.5], ["Pt", "4e", 0, 0, 0.2539], ["Pt", "8g", 0, 0.5, 0.1199]], "relaxed_in": "r²SCAN", "starting_structure": "a calculated one from the Alexandria database"}, "values": {"sites": {"V": {"Vzz_1e21_V_per_m2": -2.86, "asymmetry": 0.0, "isotope": "51V", "quadrupole_coupling_size_MHz": 3.6, "highest_NQR_line_MHz": 0.771}, "Pt1": {"Vzz_1e21_V_per_m2": -5.66, "asymmetry": 0.0, "Vzz_axis": "along c"}, "Pt2": {"Vzz_1e21_V_per_m2": 2.5, "asymmetry": 0.0, "Vzz_axis": "along c"}, "Pt3": {"Vzz_1e21_V_per_m2": -2.62, "asymmetry": 0.77, "Vzz_axis": "at right angles to c"}}}, "ground_state": {"method": "r²SCAN", "program": "dft", "energy_above_hull_meV_per_atom": 21, "magnetic_order": "ferromagnetic"}, "notes_on_the_results": {"notes": ["At Pt2, a coarser mesh of k-points changes the gradient by 7%.", "By Löwdin's projections in the DFT code, Pt1's d orbitals hold 8.88 electrons, and dxy + dx²−y² − (dxz + dyz)/2 − dz² is +0.04, with z along the axis of Vzz; Pt2's d orbitals hold 8.99 electrons, and dxy + dx²−y² − (dxz + dyz)/2 − dz² is −0.03, with z along the axis of Vzz; Pt3's d orbitals hold 8.94 electrons, and dxy + dx²−y² − (dxz + dyz)/2 − dz² is +0.04, with z along the axis of Vzz. These counts move charge from anions to cations, so they compare only between sites with like neighbours, and to about 0.03 electron. A positive imbalance makes Vzz more positive, but uneven p orbitals, which aren't counted, often outweigh it.", "The gradient at Pt1, Pt2 and Pt3 is what is left of large parts that cancel.", "At V, a coarser mesh of k-points may change the gradient by up to a quarter, or by 0.04 × 10²¹ V/m² where it is small.", "We haven't compared a gradient at Pt1, Pt2 and Pt3 with measurement, so the known error doesn't cover it."]}, "run_times": {"this_property": ["r²SCAN single point with electric field gradients (8 atoms, 3,456 k-points, spin-polarised): 2.5 min on 16 vCPUs (Intel Xeon).", "r²SCAN single point with electric field gradients on a coarser k-mesh as a check (8 atoms, 1,600 k-points, spin-polarised): 1.9 min on 4 vCPUs (Intel Xeon).", "r²SCAN single point (8 atoms, 800 k-points, spin-polarised): 55 s on 4 vCPUs (AMD EPYC).", "Together these used 51 vCPU-minutes."]}}